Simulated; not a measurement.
{"formula": "C16H17BrN2O4", "space_group": "P-1", "property": "spin–orbit splittings at the band edges", "method": {"name": "r²SCAN with spin–orbit coupling", "program": "dft", "known_error": "In our tests on 11 semiconductors with no atom heavier than tellurium, r²SCAN's split-off energies were typically 5% under the measured ones (in Carrier and Wei, arXiv:cond-mat/0403409), while its gaps are usually too narrow, and its spin splittings have had only one test against measurement (Sakano et al., arXiv:1205.3005)."}, "notes": ["The bands, and so the gap, were made self-consistent with spin–orbit coupling, with no atom moved.", "The crystal has an inversion, which with time reversal keeps every level twofold, so no band's spins are split.", "Coordinates of k are in the reciprocal axes of the conventional cell.", "The remaining notes are on the crystal's structure and ground state.", "In a crystal of molecules, the gap in r²SCAN+rVV10 was typically 35 to 45% narrower than by G₀W₀ in our tests."], "structure": {"cell": {"a": 8.914, "b": 9.137, "c": 10.671, "alpha": 82.07, "beta": 72.46, "gamma": 66.58}, "sites": [["C", "2i", 0.0114, 0.3355, 0.3657], ["C", "2i", 0.0116, 0.28, 0.4988], ["C", "2i", 0.0152, 0.1779, 0.7583], ["C", "2i", 0.0941, 0.6368, 0.7129], ["C", "2i", 0.105, 0.7876, 0.4249], ["C", "2i", 0.1027, 0.8397, 0.2969], ["C", "2i", 0.1121, 0.4262, 0.1727], ["C", "2i", 0.1298, 0.2923, 0.5532], ["C", "2i", 0.1314, 0.2422, 0.6817], ["C", "2i", 0.1368, 0.1297, 0.936], ["C", "2i", 0.2296, 0.4824, 0.071], ["C", "2i", 0.2663, 0.7912, 0.7251], ["C", "2i", 0.3129, 0.9475, 0.2734], ["C", "2i", 0.4008, 0.5233, 0.6567], ["C", "2i", 0.4564, 0.7558, 0.6691], ["C", "2i", 0.4648, 0.4261, 0.3268], ["H", "2i", 0.1133, 0.0802, 0.0352], ["H", "2i", 0.1295, 0.2517, 0.937], ["H", "2i", 0.1972, 0.7981, 0.4661], ["H", "2i", 0.1751, 0.5341, -0.0109], ["H", "2i", 0.1867, 0.9008, 0.6853], ["H", "2i", 0.2205, 0.3434, 0.4967], ["H", "2i", 0.2235, 0.2567, 0.7204], ["H", "2i", 0.2256, 0.7969, 0.8329], ["H", "2i", 0.2387, 1.0201, 0.3608], ["H", "2i", 0.263, 0.0559, 0.8774], ["H", "2i", 0.2694, 0.5627, 0.1072], ["H", "2i", 0.3721, 0.0157, 0.1975], ["H", "2i", 0.3448, 0.481, 0.3998], ["H", "2i", 0.4096, 0.8381, 0.2984], ["H", "2i", 0.4468, 0.4715, 0.2296], ["H", "2i", 0.4817, 0.7989, 0.5672], ["H", "2i", 0.5029, 0.8109, 0.7254], ["O", "2i", 0.008, 0.1259, 0.8839], ["O", "2i", 0.1446, 0.376, 0.291], ["O", "2i", 0.204, 0.9124, 0.2176], ["O", "2i", 0.4171, 0.3918, 0.6283], ["N", "2i", 0.0278, 0.5807, 0.8345], ["N", "2i", 0.2501, 0.6532, 0.683], ["Br", "2i", 0.447, 0.3029, -0.0052]], "relaxed_in": "r²SCAN+rVV10", "starting_structure": "a measured one from the Crystallography Open Database"}, "values": {"r²SCAN_gap_without_the_coupling_eV": 2.55, "r²SCAN_gap_with_the_coupling_eV": 2.55, "valence_top_at": "near k = (0.23, 0.08, 0.35)", "conduction_bottom_at": "zone-boundary point k = (0.5, 0.5, 0)", "valence_spin_splitting_meV": 0, "valence_spin_splitting_coefficient_α_eV_Å": 0, "conduction_spin_splitting_meV": 0, "conduction_spin_splitting_coefficient_α_eV_Å": 0}, "ground_state": {"method": "r²SCAN+rVV10", "program": "dft", "energy_above_hull_meV_per_atom": 257, "magnetic_order": "none"}, "notes_on_the_results": {"notes": ["Without the coupling, neither edge is a threefold level that lies clear of the other bands, so no split-off energy is given.", "The remaining notes are on the crystal's structure and ground state.", "Its volume ends 7% smaller than in the measured structure from which it began. The calculation leaves out thermal and zero-point expansion."]}, "run_times": {"this_property": ["r²SCAN single point, 2 runs (80 atoms): 10 s (18 k-points) and 50 s (60 k-points) on 16 vCPUs.", "r²SCAN single point with band energies, 2 runs (80 atoms, 18 k-points): 48 s (bands at 52 k-points) and 1.7 min (bands at 95 k-points) on 16 vCPUs (Intel Xeon).", "r²SCAN+SOC single point with band energies (80 atoms, 18 k-points, with a search for the band edges over many further k-points): 50 s on 16 vCPUs (Intel Xeon).", "Together these used 69 vCPU-minutes."]}}